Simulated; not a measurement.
{"formula": "LaPd2ZnAl", "space_group": "P4/nmm", "property": "relaxed structure and formation energy", "method": {"name": "r²SCAN", "program": "dft", "known_error": "On alloys and other crystals with few anions or none in our tests, it missed measured formation enthalpies by 0.05 eV per atom and volumes by 1.5% on average. Its competing phases and elements may have used any of our builds. Put on one zero, their energies agreed within 0.13 meV per atom in nine of ten, but about one magnetic run in fifty ended in another state."}, "notes": ["A learned potential took the relaxation's first steps, and DFT finished it. No distortion of lower symmetry was looked for, except any that an order of spins or orbitals brings, so the crystal may be unstable against one.", "The hull is built from a list of measured and predicted phases of these elements, in the same method. Most of those were relaxed by a learned potential and then loosely by DFT, which in a few left the potential's cell as it was.", "In our tests the cohesive energies of 22 transition metals missed by 0.4 eV per atom on average, and a compound carries its elements' errors in proportion.", "The states at the Fermi level are averaged over about 0.1 eV.", "A label such as Pd1 counts that element's sites, in the structure's order.", "Our list of phases has no other structure of this formula, so none was compared."], "values": {"formation_energy_eV_per_atom": -0.792, "energy_above_hull_meV_per_atom": 12, "cohesive_energy_eV_per_atom": 4.23, "band_gap_eV": 0.0, "states_at_fermi_level_per_eV_per_atom": 0.57, "unenhanced_sommerfeld_coefficient_mJ_per_K2_per_mol_of_atoms": 1.34, "density_g_per_cm3": 7.53, "volume_Å3_per_atom": 19.58, "magnetic_order": "none", "dimensions_of_bonding": 3, "is_polar": false, "nearest_neighbours_Å": {"Pd–Al": 2.51, "Pd–Zn": 2.58, "La–Pd": 3.33}, "neighbours": {"La": "8 Pd (4 at 3.33 and 4 at 3.36 Å), 4 Zn at 3.34 Å and 4 Al at 3.39 Å", "Pd1": "4 Al at 2.51 Å, 4 Pd at 3.11 Å and 4 La at 3.36 Å", "Pd2": "1 Al at 2.51 Å, 4 Zn at 2.58 Å and 4 La at 3.33 Å", "Zn": "4 Pd at 2.58 Å, 4 Zn at 3.11 Å and 4 La at 3.34 Å", "Al": "5 Pd at 2.51 Å and 4 La at 3.39 Å"}, "shortest_distances_of_other_pairs_Å": {"Al–Al": 3.93}, "lowest_mixture_of_other_formulas": [{"formula": "La3Pd4Zn4", "space_group": "Immm", "share_of_atoms": 0.55, "formation_energy_eV_per_atom": -0.721, "structure_is_from": "the Materials Project"}, {"formula": "PdAl", "space_group": "P2_13", "share_of_atoms": 0.15, "formation_energy_eV_per_atom": -0.926, "structure_is_from": "the Materials Project"}, {"formula": "LaPd2Al3", "space_group": "P6/mmm", "share_of_atoms": 0.15, "formation_energy_eV_per_atom": -0.877, "structure_is_from": "the Materials Project"}, {"formula": "LaPd3Al2", "space_group": "Pnma", "share_of_atoms": 0.15, "formation_energy_eV_per_atom": -0.915, "structure_is_from": "OQMD"}], "energy_above_that_mixture_meV_per_atom": 12}, "structure": {"origin_choice": 2, "cell": {"a": 4.404, "c": 10.096}, "sites": [["La", "2c", 0.25, 0.25, 0.2515], ["Pd", "2a", 0.75, 0.25, 0], ["Pd", "2c", 0.25, 0.25, 0.6327], ["Zn", "2b", 0.75, 0.25, 0.5], ["Al", "2c", 0.25, 0.25, 0.8814]], "relaxed_in": "r²SCAN", "before_relaxation": {"source": "a calculated one, made by putting other elements into a structure from the Materials Project or the Crystallography Open Database and relaxing it with the learned potential PET-OMat", "space_group": "P4/nmm", "origin_choice": 2, "cell": {"a": 4.405, "c": 10.288}, "sites": [["La", "2c", 0.25, 0.25, 0.2498], ["Pd", "2a", 0.75, 0.25, 0], ["Pd", "2c", 0.25, 0.25, 0.6373], ["Zn", "2b", 0.75, 0.25, 0.5], ["Al", "2c", 0.25, 0.25, 0.8806]]}}, "notes_on_the_results": {"notes": ["The formation energy is relative to double hcp La, fcc Pd (ferromagnetic in r²SCAN, unlike the real metal; the moments lower that metal by about 10 meV per Pd atom), hcp Zn and fcc Al.", "No lower state came from starting with parallel or opposed spins."]}, "run_times": {"relaxation_and_ground_state": ["The learned potential PET-MAD, first guess at the structure, which DFT may not use (10 atoms): 16 s on 4 vCPUs (AMD EPYC).", "r²SCAN single point, 8 runs (10 atoms): from 9 s (196 k-points, light settings) to 22 s (192 k-points, spin-polarised, light settings) on 4 vCPUs (AMD EPYC), summing to 1.9 min.", "r²SCAN single point, 4 runs (20 atoms, spin-polarised, light settings): from 13 s (98 k-points) to 20 s (96 k-points) on 16 vCPUs (AMD EPYC), summing to 62 s.", "r²SCAN relaxation (10 atoms, 196 k-points, 7 steps): 22 s on 4 vCPUs (AMD EPYC).", "r²SCAN relaxation (10 atoms, 432 k-points, 6 steps): 14 s on 16 vCPUs (AMD EPYC).", "r²SCAN single point with band energies (10 atoms, 256 k-points, bands at 115 k-points): 11 s on 16 vCPUs (AMD EPYC).", "Together these used 33 vCPU-minutes."]}}